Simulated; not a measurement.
{"material": "P-3m1 HfTe₂(0001) on P4/mmm TaRu(101)", "family": "joints between two conductors", "design": {"substrate": "TaRu", "film": "HfTe2", "fit": 1}, "method": "One abrupt interface between two stoichiometric slabs in vacuum, at 0 K, with the film strained to the substrate. Indices are on the axes of each space group's standard setting. Each crystal was relaxed beforehand in r²SCAN+rVV10 in VASP. The learned potential PET-MAD ranked its faces and endings, and with D3 chose the arrangement, and but for magnetic metals and some other magnets set the film's thinning and inner displacements and each slab's far face, which DFT holds as they are. r²SCAN+rVV10 in our DFT code (PAW, 480 eV, dipole correction) relaxed up to 6 Å on each side of the interface, and the same atoms of each slab alone, for up to three pairs of endings. The values are those of the pair with the highest work of separation less the cost of its two cuts, which is the potential's less what the bare slabs gain in DFT.", "check_against_measurements": {"summary": "The works were compared with published values for 30 pairs. The 6 pairs of solid elements, whose values rest on estimated surface energies, were 0.27 J/m² off (root mean square), but the 24 of a metal on a carbide, nitride or boride, mostly measured as liquid drops and then raised by 28% (the median by which the solid metals' calculated surface energies exceed their liquids' measured surface tensions), were 1.3 J/m² too high on average, and their differences hardly beat predicting none (1.15 against 1.26 J/m²). The work functions of 41 faces, nearly all of elements, were 0.31 eV off, and 0.11 eV too low on average. Works between other compounds, and the distance, are unchecked. About a fifth of the library was added after this comparison: most of its magnets, ordered alloys and semimetals, every crystal of over 24 atoms, and those with Pr, Nd or a noble gas.", "properties": {"work of separation": {"bar": "missed, with an error in a change of 1.18 J/m², against a bar of 0.45 and 1.44 for predicting no change", "least_change_taken_as_resolved": "1.45 J/m²"}, "contact potential": {"bar": "missed, with an error in a change of 0.41 eV, against a bar of 0.30 and 0.82 for predicting no change", "least_change_taken_as_resolved": "0.45 eV"}}}, "warnings": ["Nothing tests how far the two crystals would react in time, or whether this interface could be grown. Other faces, endings or oxygen contents can give very different values."], "caution": "Some of these results are doubtful; see the notes after them.", "substrate": {"formula": "TaRu", "space_group": "P4/mmm", "lattice_lengths_A": [3.042, 3.042, 3.378], "face": "(101)", "cells_in_the_ending": 1, "outer_planes_before_relaxing": "TaRu, TaRu at 2.3 Å", "on_the_relaxed_bare_face": "each element's outermost atom lies at a depth of 0.0 Å for Ta and 0.2 Å for Ru", "bare_work_function_eV": 4.7}, "film": {"formula": "HfTe2", "space_group": "P-3m1", "lattice_lengths_A": [3.964, 3.964, 6.768], "face": "(0001)", "cells_in_the_ending": 1, "outer_planes_before_relaxing": "Te, Hf at 1.7 Å", "on_the_relaxed_bare_face": "each element's outermost atom lies at a depth of 0.0 Å for Te and 1.7 Å for Hf", "note": "The lattice lengths are the unstrained crystal's, and the bare levels the strained film's.", "bare_work_function_eV": 4.85}, "fit": "8 cells of HfTe₂(0001) on 8 of TaRu(101), with [1-540] along [1-3-1], in 110.6 Å² and 144 atoms; the film is strained by +4.5% and −2.8% in the plane and −0.6% along its normal", "values": {"work_of_separation_J_per_m2": 1.26, "shortest_distance_across_A": 2.68, "contact_potential_eV": 0.15}, "standard_errors": {}, "definitions": {"work_of_separation_J_per_m2": "The energy to part the interface into two relaxed slabs, with the film still strained.", "shortest_distance_across_A": "The shortest distance between an atom of the substrate and one of the film.", "contact_potential_eV": "The film's work function less the substrate's, on the bare faces that join."}, "search": ["the learned potential PET-MAD, with D3's dispersion, relaxed 32 placings, and has a work of separation of 1.60 J/m² for this one", "TaRu ends, before relaxing and in one cell of its face, in TaRu, TaRu at 2.3 Å", "HfTe₂ ends, before relaxing and in one cell of its face, in Te, Hf at 1.7 Å"], "other_endings": [], "bonding": "shortest distance across 2.68 Å (Te–Ru, the film's atom first); contacts within 1.17 times their covalent radii and 0.7 Å of both atoms' shortest: Te–Ru 5.4 per nm² at 2.68–3.29 Å, Te–Ta 11.8 per nm² at 2.78–3.36 Å", "structure": {"cell_A": [[-9.126, -4.546, 0.0], [6.084, -9.092, 0.0], [0.0, 0.0, 38.4]], "symbols": "Ta Ru Ta Ru Ta Ru Ta Ru Ta Ru Ta Ru Ta Ru Ta Ru Ta Ru Ta Ru Ta Ru Ta Ru Ta Ru Ta Ru Ta Ru Ta Ru Ta Ru Ta Ru Ta Ru Ta Ru Ta Ru Ta Ru Ta Ru Ta Ru Ta Ru Ta Ru Ta Ru Ta Ru Ta Ru Ta Ru Ta Ru Ta Ru Ta Ru Ta Ru Ta Ru Ta Ru Ta Ru Ta Ru Ta Ru Ta Ru Ta Ru Ta Ru Ta Ru Ta Ru Ta Ru Ta Ru Ta Ru Ta Ru Te Hf Te Te Hf Te Te Hf Te Te Hf Te Te Hf Te Te Hf Te Te Hf Te Te Hf Te Te Hf Te Te Hf Te Te Hf Te Te Hf Te Te Hf Te Te Hf Te Te Hf Te Te Hf Te", "substrate_atoms": 96, "positions_from_the_learned_potential_A": [[0.0, -10.6, 7.2], [-4.56, -3.78, 7.41], [-6.08, -3.78, 9.45], [1.52, -10.6, 9.47], [0.0, -10.65, 11.73], [-4.56, -3.83, 11.73], [-6.03, -3.93, 14.06], [1.53, -10.69, 13.86], [-0.01, -11.15, 16.19], [-4.6, -4.45, 16.38], [-6.07, -4.4, 18.54], [1.51, -11.21, 18.23], [-3.04, -6.05, 7.2], [-1.52, -8.32, 7.41], [-3.04, -8.33, 9.45], [-1.52, -6.05, 9.47], [-3.04, -6.11, 11.73], [-1.52, -8.38, 11.73], [-3.2, -8.51, 14.04], [-1.56, -6.39, 14.04], [-3.12, -6.62, 16.29], [-1.54, -8.85, 16.23], [-3.09, -8.97, 18.51], [-1.53, -6.73, 18.35], [3.04, -10.6, 7.2], [-1.52, -3.78, 7.41], [-3.04, -3.78, 9.45], [-1.52, -1.5, 9.47], [-3.04, -1.56, 11.73], [-1.52, -3.83, 11.73], [-2.94, -4.0, 14.05], [-1.51, -1.62, 13.85], [-3.07, -2.12, 16.19], [-1.56, -4.46, 16.45], [-3.11, -4.43, 18.69], [-1.57, -2.2, 18.31], [0.0, -6.05, 7.2], [1.52, -8.32, 7.41], [0.0, -8.33, 9.45], [1.52, -6.05, 9.47], [0.0, -6.11, 11.73], [1.52, -8.38, 11.73], [0.0, -8.53, 14.0], [1.52, -6.36, 14.01], [-0.01, -6.56, 16.31], [1.53, -8.87, 16.26], [-0.02, -8.98, 18.52], [1.56, -6.75, 18.35], [0.0, -1.51, 7.2], [1.52, -3.78, 7.41], [0.0, -3.78, 9.45], [-7.61, -6.05, 9.47], [-0.0, -1.56, 11.73], [1.52, -3.83, 11.73], [-0.01, -4.06, 14.05], [-7.6, -6.16, 13.85], [-0.02, -2.19, 16.15], [1.53, -4.46, 16.5], [0.01, -4.34, 18.69], [-7.62, -6.66, 18.3], [-3.04, -10.6, 7.2], [-1.52, -12.87, 7.41], [-3.04, -12.87, 9.45], [-1.52, -10.6, 9.47], [-3.04, -10.65, 11.73], [-7.6, -3.83, 11.73], [-2.98, -13.03, 14.06], [-1.54, -10.67, 13.85], [-3.05, -11.19, 16.19], [-7.64, -4.48, 16.33], [-3.04, -13.53, 18.51], [-1.54, -11.22, 18.23], [3.04, -6.05, 7.2], [4.57, -8.32, 7.41], [3.04, -8.33, 9.45], [-4.56, -10.6, 9.47], [3.04, -6.11, 11.73], [4.56, -8.38, 11.73], [3.15, -8.51, 14.04], [-4.58, -10.72, 13.88], [3.08, -6.59, 16.28], [4.54, -9.03, 16.36], [3.05, -8.96, 18.61], [-4.56, -11.28, 18.28], [-6.08, -6.05, 7.2], [-4.56, -8.32, 7.41], [-6.08, -8.33, 9.45], [-4.56, -6.05, 9.47], [-6.08, -6.11, 11.73], [-4.56, -8.38, 11.73], [-6.23, -8.54, 14.05], [-4.58, -6.17, 13.87], [-6.11, -6.71, 16.22], [-4.6, -8.98, 16.39], [-6.05, -9.0, 19.0], [-4.62, -6.7, 18.31], [-5.78, -6.69, 31.2], [-3.57, -6.12, 29.46], [-4.04, -8.4, 27.73], [-5.58, -6.76, 24.42], [-3.33, -6.04, 22.86], [-3.84, -8.37, 21.11], [-4.64, -10.67, 31.2], [-2.43, -10.09, 29.46], [-2.9, -12.38, 27.73], [-4.53, -10.67, 24.47], [-2.27, -10.2, 22.93], [-2.56, -12.3, 21.01], [-0.45, -1.01, 31.2], [-7.37, -4.98, 29.46], [1.28, -2.72, 27.73], [-0.27, -1.06, 24.38], [-7.18, -5.05, 22.79], [1.5, -2.72, 20.9], [0.69, -4.99, 31.2], [2.89, -4.41, 29.46], [2.42, -6.7, 27.73], [0.88, -4.91, 24.51], [2.99, -4.49, 22.66], [2.54, -6.75, 20.89], [1.83, -8.97, 31.2], [4.03, -8.39, 29.46], [-2.52, -1.58, 27.73], [2.12, -8.88, 24.56], [4.25, -8.37, 22.68], [-2.3, -1.57, 20.93], [-3.11, -3.85, 31.2], [-0.91, -3.28, 29.46], [-1.38, -5.56, 27.73], [-2.83, -3.83, 24.52], [-0.68, -3.38, 22.66], [-1.19, -5.75, 20.93], [-1.97, -7.83, 31.2], [0.23, -7.25, 29.46], [-0.24, -9.54, 27.73], [-1.8, -7.82, 24.52], [0.46, -7.21, 22.93], [-0.01, -9.52, 21.24], [-0.83, -11.81, 31.2], [1.37, -11.23, 29.46], [-5.18, -4.42, 27.73], [-0.59, -11.86, 24.5], [1.71, -11.13, 22.93], [-4.9, -4.31, 21.1]], "relaxed_positions_A": [[0.0, -10.6, 7.2], [-4.56, -3.78, 7.41], [-6.08, -3.78, 9.45], [1.52, -10.6, 9.47], [0.0, -10.65, 11.73], [-4.56, -3.83, 11.73], [-6.06, -3.91, 14.08], [1.55, -10.65, 13.84], [-0.0, -11.15, 16.16], [-4.58, -4.43, 16.34], [-6.07, -4.35, 18.5], [1.55, -11.18, 18.21], [-3.04, -6.05, 7.2], [-1.52, -8.32, 7.41], [-3.04, -8.33, 9.45], [-1.52, -6.05, 9.47], [-3.04, -6.11, 11.73], [-1.52, -8.38, 11.73], [-3.19, -8.5, 14.06], [-1.54, -6.4, 14.02], [-3.09, -6.58, 16.3], [-1.52, -8.79, 16.25], [-3.07, -8.95, 18.51], [-1.5, -6.73, 18.4], [3.04, -10.6, 7.2], [-1.52, -3.78, 7.41], [-3.04, -3.78, 9.45], [-1.52, -1.5, 9.47], [-3.04, -1.56, 11.73], [-1.52, -3.83, 11.73], [-2.97, -3.99, 14.05], [-1.49, -1.61, 13.82], [-3.05, -2.11, 16.14], [-1.54, -4.44, 16.44], [-3.12, -4.36, 18.61], [-1.54, -2.17, 18.35], [0.0, -6.05, 7.2], [1.52, -8.32, 7.41], [0.0, -8.33, 9.45], [1.52, -6.05, 9.47], [0.0, -6.11, 11.73], [1.52, -8.38, 11.73], [0.0, -8.52, 14.0], [1.52, -6.38, 14.02], [0.01, -6.54, 16.33], [1.54, -8.81, 16.25], [-0.01, -8.97, 18.5], [1.58, -6.75, 18.4], [0.0, -1.51, 7.2], [1.52, -3.78, 7.41], [0.0, -3.78, 9.45], [-7.61, -6.05, 9.47], [0.0, -1.56, 11.73], [1.52, -3.83, 11.73], [-0.01, -4.05, 14.06], [-7.59, -6.17, 13.83], [0.0, -2.16, 16.13], [1.54, -4.45, 16.51], [0.03, -4.3, 18.67], [-7.6, -6.59, 18.34], [-3.04, -10.6, 7.2], [-1.52, -12.87, 7.41], [-3.04, -12.87, 9.45], [-1.52, -10.6, 9.47], [-3.04, -10.65, 11.73], [-7.6, -3.83, 11.73], [-2.98, -13.01, 14.08], [-1.54, -10.62, 13.84], [-3.02, -11.18, 16.18], [-7.6, -4.47, 16.32], [-3.0, -13.49, 18.5], [-1.54, -11.19, 18.25], [3.04, -6.05, 7.2], [4.57, -8.32, 7.41], [3.04, -8.33, 9.45], [-4.56, -10.6, 9.47], [3.04, -6.11, 11.73], [4.56, -8.38, 11.73], [3.17, -8.51, 14.05], [-4.57, -10.71, 13.87], [3.1, -6.58, 16.3], [4.58, -9.0, 16.35], [3.06, -8.95, 18.55], [-4.55, -11.26, 18.32], [-6.08, -6.05, 7.2], [-4.56, -8.32, 7.41], [-6.08, -8.33, 9.45], [-4.56, -6.05, 9.47], [-6.08, -6.11, 11.73], [-4.56, -8.38, 11.73], [-6.23, -8.55, 14.07], [-4.58, -6.2, 13.86], [-6.1, -6.69, 16.19], [-4.58, -8.95, 16.38], [-6.01, -9.0, 18.93], [-4.61, -6.65, 18.32], [-5.76, -6.72, 31.25], [-3.56, -6.14, 29.51], [-4.02, -8.42, 27.78], [-5.58, -6.75, 24.48], [-3.33, -6.08, 22.88], [-3.83, -8.39, 21.12], [-4.62, -10.69, 31.25], [-2.42, -10.12, 29.51], [-2.88, -12.4, 27.78], [-4.53, -10.69, 24.56], [-2.29, -10.2, 22.96], [-2.62, -12.32, 21.08], [-0.44, -1.03, 31.25], [-7.36, -5.0, 29.51], [1.3, -2.74, 27.78], [-0.29, -1.09, 24.45], [-7.22, -5.06, 22.83], [1.52, -2.77, 20.92], [0.7, -5.01, 31.25], [2.91, -4.44, 29.51], [2.44, -6.72, 27.78], [0.86, -4.95, 24.51], [3.04, -4.49, 22.75], [2.59, -6.73, 20.95], [1.84, -8.99, 31.25], [4.05, -8.41, 29.51], [-2.5, -1.61, 27.78], [2.08, -8.95, 24.59], [4.23, -8.39, 22.77], [-2.33, -1.57, 20.95], [-3.1, -3.87, 31.25], [-0.9, -3.3, 29.51], [-1.36, -5.58, 27.78], [-2.85, -3.84, 24.54], [-0.67, -3.36, 22.67], [-1.17, -5.76, 20.96], [-1.96, -7.85, 31.25], [0.25, -7.28, 29.51], [-0.22, -9.56, 27.78], [-1.8, -7.83, 24.56], [0.46, -7.28, 22.92], [-0.05, -9.57, 21.24], [-0.82, -11.83, 31.25], [1.39, -11.25, 29.51], [-5.16, -4.45, 27.78], [-0.61, -11.88, 24.55], [1.66, -11.21, 22.92], [-4.94, -4.38, 21.13]], "largest_force_eV_per_A": 0.078}, "notes_on_the_results": {"warnings": ["HfTe₂ has few states at its Fermi level, which its faces, strain or doping can therefore move, and it's calculated without spin–orbit coupling."]}, "run_times": ["structure search with the learned potential PET-MAD and D3 (144 atoms): 241 s on 16 vCPUs (AMD EPYC).", "r²SCAN+rVV10 relaxation of a slab in our DFT code, 3 runs (48 to 144 atoms): 53 to 447 s each on 16 vCPUs (Intel Xeon).", "r²SCAN+rVV10 single point of a slab in our DFT code, 2 runs (96 to 144 atoms): 229 to 374 s each on 60 vCPUs (AMD EPYC, Intel Xeon).", "r²SCAN+rVV10 single point of a slab in our DFT code (48 atoms): 242 s on 16 vCPUs (Intel Xeon)."]}